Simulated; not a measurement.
{"formula": "LaYNiPd", "space_group": "Amm2", "property": "optical response and colour of a metal", "method": {"name": "r²SCAN", "program": "dft", "known_error": "In our tests on 21 metals, its reflectance near 633 nm missed the measured one by 4 percentage points in the median, but by 19 to 28 in copper, TiN and AuAl₂, and in an earlier test by 38 in VN."}, "notes": ["The spectrum is that of independent particles, without local fields or spin–orbit coupling. The free electrons' damping isn't calculated, but taken as 0.1 eV. The transitions between bands are smeared by 0.1 eV, and their lifetimes, which would smooth peaks and dips, are left out.", "A reflectance is a flat surface's at normal incidence, and the colour is that of its mirror reflection in daylight. They and ε are means over polarisations. The film is free-standing and has that mean ε, and the sunlight is AM1.5G. The sphere is far smaller than the wavelength, and a value for a range is a mean over photon energy.", "r²SCAN misplaces the f levels of La, so the transitions from or to them are unreliable.", "The lowest plasmon is taken as the first energy at which ε₁ rises through zero with an ε₂ under 2, or under 5 if that zero is sharp. The strongest peak of energy loss can lie far higher. Over 8 eV ε₁ often grazes zero, so the plasmon can be many eV wide, and another zero could have counted. Its energy hasn't been tested against measurement."], "structure": {"cell": {"a": 4.566, "b": 3.838, "c": 10.358}, "sites": [["La", "2a", 0, 0, 0], ["Y", "2b", 0.5, 0, 0.277], ["Ni", "2a", 0, 0, 0.7257], ["Pd", "2b", 0.5, 0, 0.5662]], "relaxed_in": "r²SCAN", "starting_structure": "a calculated one from the Alexandria database"}, "values": {"unscreened_plasma_energy_of_free_electrons_eV": 4.12, "least_unscreened_plasma_energy_over_polarisations_eV": 3.25, "polarisation_of_plasmon_and_onset": "along a", "lowest_plasmon_eV": 11.35, "interband_onset_eV": null, "reflectance_percent": {"450 nm": 49, "550 nm": 50, "633 nm": 54, "650 nm": 54}, "permittivity_at_633_nm": {"ε1": -0.67, "ε2": 19}, "interband_ε2": {"0.5 eV": 54, "0.75 eV": 38, "1 eV": 23, "1.25 eV": 20, "1.5 eV": 18, "2 eV": 18, "3 eV": 12, "5 eV": 6.2}, "plasmonic_quality_−ε1/ε2_at_633_nm": 0.04, "colour_CIELAB": {"L*": 77, "a*": 2, "b*": 2, "C*": 3}, "sunlight_absorbed_by_an_opaque_piece_percent": 44, "daylight_through_a_10_nm_film_percent": 28, "width_of_hyperbolic_range_eV": 0.0, "absorption_of_a_small_sphere_in_water_um2_per_um3": {"400 to 700 nm": 18, "700 to 1350 nm": 6.6}, "mean_interband_ε2_from_800_to_2500_nm": 28}, "ground_state": {"method": "r²SCAN", "program": "dft", "energy_above_hull_meV_per_atom": 41, "magnetic_order": "none"}, "notes_on_the_results": {"notes": ["The free electrons' plasma energy is 4.12 eV (4.7 along a, 4.3 along b and 3.3 along c). The plasmon is given for light polarised along a, where the crystal conducts best. That polarisation's ε₁ first rises through zero at 2.30 eV, but with an ε₂ of 11 that is too damped to count as a plasmon. The lowest zero that is sharp, or has little loss, is the plasmon at 11.35 eV.", "For light polarised along a, the ε₂ of the transitions between bands is already over 1 at 0.3 eV, the lowest energy that is looked at, so no onset is given. A clear window, in which it stays under 1 just above the plasmon, is looked for only where the plasmon lies under 5 eV.", "At 633 nm, by axis, ε is −2.8 + 13i along a, −2.3 + 18i along b and 3.0 + 25i along c. Depending on the polarisation, it reflects 51% along a, 54% along b and 55% along c, a contrast of 4 points.", "The absorption of a small sphere of it in water has no strong, clear peak between 0.5 and 5 eV, but rises to 81 μm² per μm³ by 5 eV. The sphere's plasmon needs ε₁ near −3.5 and a small ε₂.", "From 0.85 eV to 2.22 eV, ε₁ is negative for one polarisation and positive for another, and that is the widest of several such stretches. But to count as hyperbolic it has to be larger in size than ε₂ in both, and no such range is 0.05 eV wide. Within that stretch it comes nearest at 1.44 eV, where ε is −5.8 + 17i along a, −3.1 + 20i along b and 7.2 + 20i along c."]}, "run_times": {"this_property": ["r²SCAN single point with independent-particle optics (4 atoms, 756 k-points, 378-point k-mesh for the optics, 85 bands, k·p interpolation between the k-points): 64 s on 4 vCPUs (AMD EPYC)."]}}